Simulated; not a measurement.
{"formula": "Sb2AsSe2", "space_group": "C2/m", "property": "surface energy and band edges", "of": {"face": "(2 0 -1)", "termination": "Sb, with SbAsSe at 0.20 Å beneath it as cut"}, "method": {"name": "r²SCAN+rVV10 on a slab, with HSE06 for the band edges that are marked so", "program": "dft", "known_error": "In our tests on ten faces, ionisation energies were on average 0.4 eV off in HSE06 and 0.8 in r²SCAN, and up to 1.1 and 1.7 too low (MgO), and seven faces' affinities 0.3 and 0.4 eV off on average, and up to 0.9 and 1.2; the surface energy is untested."}, "notes": ["Layers, chains or molecules can stay where the learned potential left them, with forces under the limit, so the outer atoms' moves are unsure.", "The cut breaks no bond between nearest neighbours.", "The slab is bare and stoichiometric. A learned potential (PET-OMat) chose its cut and starting positions, from which r²SCAN+rVV10 relaxed it, with its middle held. A reconstruction may have been missed.", "The values leave out spin–orbit coupling."], "caution": "The crystal's structure or ground state is in some doubt; see the notes after the results.", "structure": {"cell": {"a": 11.144, "b": 4.035, "c": 12.978, "beta": 114.29}, "sites": [["Sb", "4i", 0.0875, 0, 0.3982], ["Sb", "4i", 0.288, 0, 0.837], ["As", "4i", 0.1145, 0, 0.0117], ["Se", "4i", 0.328, 0, 0.4207], ["Se", "4i", 0.4805, 0, 0.77]], "relaxed_in": "r²SCAN+rVV10", "starting_structure": "a calculated one, made by putting other elements into a structure from the Materials Project or the Crystallography Open Database and relaxing it with the learned potential PET-OMat", "slab": {"atoms": 40, "thickness_A": 22.3, "surface_cell": {"a": 4.04, "b": 12.0, "gamma": 80.3}}}, "values": {"surface_energy_J_per_m2": 0.27, "cleavage_energy_meV_per_A2": 33.5, "ionisation_energy_eV": 4.35, "electron_affinity_eV": 4.25, "ionisation_energy_hse06_eV": 4.39, "electron_affinity_hse06_eV": 4.08, "gap_at_face_eV": 0.11, "tensile_surface_stress_averaged_over_directions_N_per_m": 0.0, "outer_atoms_move_out_from_slab_middle_A": {"Sb": -0.09}}, "ground_state": {"method": "r²SCAN+rVV10", "program": "dft", "energy_above_hull_meV_per_atom": 0, "magnetic_order": "none"}, "notes_on_the_results": {"notes": ["The remaining notes are on the crystal's structure and ground state.", "In r²SCAN+rVV10, a gap as narrow as this crystal's is often half the real one, or less."]}, "run_times": {"this_property": ["The learned potential PET-OMat, first guess at the structure, which DFT may not use (10 atoms): 6 s on 4 vCPUs (Intel Xeon).", "The learned potential PET-OMat, screening and relaxations of candidate slabs, 3 runs (at most 128 atoms): from 53 s (1 face) to 6.0 min (16 faces) on 16 vCPUs (AMD EPYC), summing to 8.2 min.", "r²SCAN+rVV10 relaxation in a fixed cell (30 atoms, 12 k-points, cell with vacuum, 9 steps): 2.0 min on 4 vCPUs (Intel Xeon 6975P-C).", "r²SCAN+rVV10 relaxation in a fixed cell, 8 runs (cell with vacuum): from 37 s (40 atoms, 12 k-points, 4 steps) to 84 s (30 atoms, 27 k-points, 10 steps) on 16 vCPUs (AMD EPYC), summing to 7.7 min.", "r²SCAN+rVV10 single point, 2 runs: 21 s (10 atoms, 147 k-points) and 51 s (30 atoms, 21 k-points, cell with vacuum) on 4 vCPUs (Intel Xeon 6975P-C).", "r²SCAN+rVV10 single point, 13 runs: from 6 s (10 atoms, 147 k-points) to 63 s (30 atoms, 70 k-points, cell with vacuum) on 16 vCPUs, summing to 6.6 min.", "r²SCAN+rVV10 single point with band energies, 3 runs (40 atoms, 21 k-points, cell with vacuum): from 54 s to 78 s (both of those: bands at 21 k-points) on 16 vCPUs (AMD EPYC), summing to 3.4 min.", "r²SCAN+rVV10 single point with band energies (10 atoms, 100 k-points, bands at 1 k-point): 14 s on 4 vCPUs (AMD EPYC).", "HSE06 single point with band energies, 2 runs (10 atoms, 100 k-points): 55 s (bands at 5 k-points) and 56 s (bands at 7 k-points) on 16 vCPUs (AMD EPYC).", "HSE06 single point, 3 runs (30 atoms, 8 k-points, cell with vacuum): 29 min to 2.7 h each on 16 vCPUs (AMD EPYC), summing to 5.6 h.", "Together these used 97 vCPU-hours.", "These runs were for 4 cuts of its faces together."]}}